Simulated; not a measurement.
{"formula": "La2Au2Al3", "space_group": "C2/m", "property": "Mössbauer parameters", "of": {"nucleus": "197Au"}, "method": {"name": "r²SCAN", "program": "dft", "known_error": "Those of linear gold(I) were 11 to 38% too small, and those of square-planar gold(III) up to 1.9 mm/s off, most of all where the measured one is near zero."}, "notes": ["Spin–orbit coupling is left out, which can move the gradients at and beside Au. In our tests it moved some heavy elements' by next to nothing, and Bi's in Bi₂Se₃ by over half.", "The line was fitted to shifts from −1.47 to +2.45 mm/s, so one outside that range may be further off."], "structure": {"cell": {"a": 10.97, "b": 4.503, "c": 6.926, "beta": 114.82}, "sites": [["La", "4i", 0.3474, 0, 0.2136], ["Au", "4i", 0.3528, 0, 0.7416], ["Al", "2a", 0, 0, 0], ["Al", "4i", 0.1016, 0, 0.427]], "relaxed_in": "r²SCAN", "starting_structure": "a calculated one from the Alexandria database"}, "values": {"sites": {"Au": {"isomer_shift_mm_per_s": null, "quadrupole_splitting_mm_per_s": 1.41, "Vzz_1e21_V_per_m2": 13.3, "asymmetry": 0.07, "Vzz_axis": "at 75° to its shortest bond (to Al)"}}}, "ground_state": {"method": "r²SCAN", "program": "dft", "energy_above_hull_meV_per_atom": 95, "magnetic_order": "none"}, "notes_on_the_results": {"notes": ["The parameters are for atoms at rest. Velocities are for the γ ray of 77.3 keV. The splitting has the sign of eQVzz, for the ground level's tabulated quadrupole moment Q of +547 mb (Stone, IAEA, INDC(NDS)-0833, 2021).", "At Au the isomer shift comes out as +4.96 mm/s.", "By Löwdin's projections in the DFT code, Au's d orbitals hold 9.54 electrons, and dxy + dx²−y² − (dxz + dyz)/2 − dz² is −0.01, with z along the axis of Vzz. These counts move charge from anions to cations, so they compare only between sites with like neighbours, and to about 0.03 electron. A positive imbalance makes Vzz more positive, but uneven p orbitals, which aren't counted, often outweigh it.", "The isomer shift is against a source in Pt, from the density at the nucleus by a straight line that is fitted to the measured shifts of 12 sites. It misses those by nearly a fifth of their range, so the shift isn't given as a value."]}, "run_times": {"this_property": ["r²SCAN single point with electric field gradients (7 atoms, 2,808 k-points): 3.2 min on 4 vCPUs (Intel Xeon).", "r²SCAN single point with electric field gradients on a coarser k-mesh as a check (7 atoms, 1,323 k-points): 48 s on 4 vCPUs (Intel Xeon).", "r²SCAN single point (7 atoms, 576 k-points): 10 s on 16 vCPUs (AMD EPYC).", "Together these used 19 vCPU-minutes."]}}